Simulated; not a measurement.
{"conductor": "Al (fcc)", "space_group": "Fm-3m (225)", "shape": "a free-standing (100) film", "atoms_in_the_bare_cut's_repeat": "Al9", "nominal_thickness_nm_at_r²SCAN's_lattice": 1.79, "series": ["The (100) films of Al (fcc)", "Conductors' bare films of about 1.8 nm in thickness"], "about": "The ballistic conductance counts the channels that are open along the current, with the atoms at rest. It's the most that this perfect periodic structure could pass, with ideal contacts, and isn't a resistivity: a real line conducts far less once it's longer than a mean free path, and roughness can scatter its surface's states most.", "method": "Plane-wave PAW DFT in VASP, in r²SCAN, PBEsol and RPBE, at 450 eV, with the datasets Al, about 15 Å of vacuum and no dipole correction. The structure is r²SCAN's, and in PBEsol and RPBE it's scaled evenly to that method's own bulk volume, without being relaxed again. The self-consistent run, which gives the work function, has a Gaussian smearing of 0.06 eV, and k-points that span 96 Å or more. In its fixed potential we took the bands and their slopes at 1152 k-points in r²SCAN, on a mesh that is 3 times as fine near the Fermi level. Our own script then continued each level linearly across its cell of that mesh, found the chemical potential at 300 K, and averaged the number of open channels over the electrons' energies. The bulk's values are calculated likewise, along the same direction. The nominal thickness is that of a layer that holds the conductor's atoms at the bulk's mean volume for an atom. The excess energy is at 0 K, over as much of the bulk crystal as its atoms make. 1 fΩ m² is 10⁻¹⁵ Ω m², and one quantum is 77.5 µS.", "structure_found_by": "It's a flat cut through the crystal. It keeps r²SCAN's bulk lattice along its plane, in the shortest repeat. PBEsol relaxed all its atoms, both as cut and from a shaken start with no symmetry. The shaken one ended no lower, to within 5 meV, so r²SCAN then relaxed the other. Longer repeats and other packings weren't searched, so it needn't be the lowest form, and a real film might reconstruct or break up. r²SCAN's relaxation has 0.1 eV of smearing, and k-points that span 40 Å or more. With those it also tried a start with parallel moments and one with mixed signs. No moment of 0.1 μB stayed that lowers the cell by 3 meV, so the final runs start with no spin.", "tests": "Our sums gave free electrons' exact conductance within 1% in one, two and three dimensions, but they can miscount at a node or a small gap, usually upwards, unless the mesh there is very fine. Several metals' bulk conductances are within about 1% of those that a second code, our DFT code, gave by another method, and CoSi's and CuAl2's within 3%. A finer mesh moved most tested bulks' by at most about 1%. In seven films, of Cu, Ru, Mo, NiAl, MoP, CoSi and NbAs, a cutoff of 600 eV, 5 Å more vacuum, denser k-points or a finer mesh for the bands moved r²SCAN's conductance by at most 1.1%, its excess energy by 0.4% and its work function by 0.03 eV (0.7%). ", "lab_check": "The conductance hasn't been checked against measurements. The work functions missed our check, on 24 clean faces of ten elements, in films of 1.5 nm or more, against Derry, Kern and Worth's recommended values (as arXiv:1902.07811 quotes them). On average r²SCAN's were 0.28 eV (5.9%) off, PBEsol's 0.20 eV (4.2%) and RPBE's 0.41 eV (8.7%), mostly too low, where our mark was 5%. Their changes between faces were 38 to 43% off, against a mark of 35%, though about 89% had the right sign.", "results": {"r²SCAN": {"ballistic_conductance_along": {"[011]": {"in_quanta_of_2e2_over_h_per_nm_of_width": 30.7, "per_area_of_the_cross_section_per_fOhm_m2": 1.32, "the_bulk's_per_fOhm_m2": 1.37, "over_the_bulk's": 0.963, "quanta_with_the_chemical_potential_shifted_by_eV": {"-0.2": 28.8, "-0.1": 29.4, "+0.1": 32.0, "+0.2": 32.6}, "conductivity_over_the_bulk's_if_all_states_had_one_lifetime": 0.908}, "[001]": {"in_quanta_of_2e2_over_h_per_nm_of_width": 32.6, "per_area_of_the_cross_section_per_fOhm_m2": 1.41, "the_bulk's_per_fOhm_m2": 1.48, "over_the_bulk's": 0.954, "quanta_with_the_chemical_potential_shifted_by_eV": {"-0.2": 30.5, "-0.1": 31.3, "+0.1": 34.0, "+0.2": 34.4}, "conductivity_over_the_bulk's_if_all_states_had_one_lifetime": 0.908}}, "density_of_states_at_the_chemical_potential_per_eV_and_atom_of_the_conductor": 0.391, "the_bulk's_density_of_states": 0.375, "work_function_eV": 4.33, "excess_energy_eV_per_atom": 0.121, "excess_energy_per_nominal_surface_J_m2": 1.1}, "PBEsol": {"lengths_scaled_by": 1.0072, "ballistic_conductance_along": {"[011]": {"in_quanta_of_2e2_over_h_per_nm_of_width": 32.3, "per_area_of_the_cross_section_per_fOhm_m2": 1.38, "the_bulk's_per_fOhm_m2": 1.46, "over_the_bulk's": 0.95, "quanta_with_the_chemical_potential_shifted_by_eV": {"-0.2": 30.1, "-0.1": 31.5, "+0.1": 33.5, "+0.2": 34.6}, "conductivity_over_the_bulk's_if_all_states_had_one_lifetime": 0.889}, "[001]": {"in_quanta_of_2e2_over_h_per_nm_of_width": 33.9, "per_area_of_the_cross_section_per_fOhm_m2": 1.45, "the_bulk's_per_fOhm_m2": 1.55, "over_the_bulk's": 0.94, "quanta_with_the_chemical_potential_shifted_by_eV": {"-0.2": 31.3, "-0.1": 33.0, "+0.1": 35.2, "+0.2": 36.4}, "conductivity_over_the_bulk's_if_all_states_had_one_lifetime": 0.889}}, "density_of_states_at_the_chemical_potential_per_eV_and_atom_of_the_conductor": 0.426, "the_bulk's_density_of_states": 0.405, "work_function_eV": 4.29, "excess_energy_eV_per_atom": 0.124, "excess_energy_per_nominal_surface_J_m2": 1.1}, "RPBE": {"lengths_scaled_by": 1.0187, "ballistic_conductance_along": {"[011]": {"in_quanta_of_2e2_over_h_per_nm_of_width": 31.9, "per_area_of_the_cross_section_per_fOhm_m2": 1.35, "the_bulk's_per_fOhm_m2": 1.44, "over_the_bulk's": 0.938, "quanta_with_the_chemical_potential_shifted_by_eV": {"-0.2": 29.8, "-0.1": 31.1, "+0.1": 33.5, "+0.2": 34.6}, "conductivity_over_the_bulk's_if_all_states_had_one_lifetime": 0.874}, "[001]": {"in_quanta_of_2e2_over_h_per_nm_of_width": 33.5, "per_area_of_the_cross_section_per_fOhm_m2": 1.42, "the_bulk's_per_fOhm_m2": 1.53, "over_the_bulk's": 0.928, "quanta_with_the_chemical_potential_shifted_by_eV": {"-0.2": 30.8, "-0.1": 32.6, "+0.1": 35.1, "+0.2": 36.2}, "conductivity_over_the_bulk's_if_all_states_had_one_lifetime": 0.874}}, "density_of_states_at_the_chemical_potential_per_eV_and_atom_of_the_conductor": 0.434, "the_bulk's_density_of_states": 0.411, "work_function_eV": 4.17, "excess_energy_eV_per_atom": 0.1, "excess_energy_per_nominal_surface_J_m2": 0.88}}, "agreement_on_the_conductance_per_area": {"[011]": {"range_across_methods_as_percent_of_their_mean": 4, "it_is": "below the bulk's in every method"}, "[001]": {"range_across_methods_as_percent_of_their_mean": 3, "it_is": "below the bulk's in every method"}}, "inside_the_film": {"about": "In r²SCAN. The shares of the conductance along [011] weigh each state by its projections on the atoms' spheres, which favour d orbitals.", "layers": 9, "spacings_of_the_top_layers_in_the_bulk_and_here_A": [[1.994, 2.018], [1.994, 2.006], [1.994, 1.991]], "percent_of_the_conductance_by_layer_from_the_top": [["Al", 12.5], ["Al", 10.2], ["Al", 11.1], ["Al", 10.9], ["Al", 10.5], ["Al", 10.9], ["Al", 11.1], ["Al", 10.2], ["Al", 12.5]]}, "structure_in_r²SCAN": {"repeat_A": [[2.8202, 0.0, 0.0], [0.0, 2.8202, 0.0]], "currents'_directions": {"[011]": [1.0, 0.0, 0.0], "[001]": [0.707, 0.707, 0.0]}, "atoms_A": [["Al", 0.0, 0.0, 7.503], ["Al", 1.41, 1.41, 9.522], ["Al", 0.0, 0.0, 11.527], ["Al", 1.41, 1.41, 13.518], ["Al", 0.0, 0.0, 15.5], ["Al", 1.41, 1.41, 17.482], ["Al", 0.0, 0.0, 19.473], ["Al", 1.41, 1.41, 21.478], ["Al", 0.0, 0.0, 23.497]]}, "run_times": ["r²SCAN relaxation of a bulk crystal, in VASP, 2 runs (1 atoms): 12 to 28 s each on 16 vCPUs (AMD EPYC).", "r²SCAN bands of a bulk crystal, in VASP (1 atoms): 173 s on 16 vCPUs (AMD EPYC).", "PBEsol relaxation of a bulk crystal, in VASP, 2 runs (1 atoms): 6 to 7 s each on 16 vCPUs (AMD EPYC).", "PBEsol bands of a bulk crystal, in VASP (1 atoms): 65 s on 16 vCPUs (AMD EPYC).", "RPBE relaxation of a bulk crystal, in VASP, 2 runs (1 atoms): 6 to 8 s each on 16 vCPUs (AMD EPYC).", "RPBE bands of a bulk crystal, in VASP (1 atoms): 56 s on 16 vCPUs (AMD EPYC).", "PBEsol relaxation of a film, in VASP, 2 runs (9 atoms): 104 to 243 s each on 16 vCPUs (AMD EPYC).", "r²SCAN relaxation of a film, in VASP (9 atoms): 482 s on 16 vCPUs (Intel Xeon).", "r²SCAN single point of a film, in VASP, 2 runs (9 atoms): 240 to 341 s each on 16 vCPUs (AMD EPYC, Intel Xeon).", "r²SCAN bands of a film, in VASP (9 atoms): 1,961 s on 16 vCPUs (AMD EPYC).", "r²SCAN single point of a bulk crystal, in VASP (1 atoms): 208 s on 16 vCPUs (Intel Xeon).", "PBEsol bands of a film, in VASP (9 atoms): 677 s on 16 vCPUs (Intel Xeon).", "PBEsol single point of a bulk crystal, in VASP (1 atoms): 45 s on 16 vCPUs (AMD EPYC).", "RPBE bands of a film, in VASP (9 atoms): 724 s on 16 vCPUs (AMD EPYC).", "RPBE single point of a bulk crystal, in VASP (1 atoms): 91 s on 16 vCPUs (AMD EPYC)."]}